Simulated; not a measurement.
{"formula": "UAu2Sn", "space_group": "I4/mmm", "property": "optical response and colour of a metal", "method": {"name": "r²SCAN", "program": "dft", "known_error": "In our tests on 21 metals, its reflectance near 633 nm missed the measured one by 4 percentage points in the median, but by 19 to 28 in copper, TiN and AuAl₂, and in an earlier test by 38 in VN."}, "notes": ["The spectrum is that of independent particles, without local fields or spin–orbit coupling. The free electrons' damping isn't calculated, but taken as 0.1 eV. The transitions between bands are smeared by 0.1 eV, and their lifetimes, which would smooth peaks and dips, are left out.", "A reflectance is a flat surface's at normal incidence, and the colour is that of its mirror reflection in daylight. They and ε are means over polarisations. The film is free-standing and has that mean ε, and the sunlight is AM1.5G. The sphere is far smaller than the wavelength, and a value for a range is a mean over photon energy.", "The lowest plasmon is taken as the first energy at which ε₁ rises through zero with an ε₂ under 2, or under 5 if that zero is sharp. The strongest peak of energy loss can lie far higher. Over 8 eV ε₁ often grazes zero, so the plasmon can be many eV wide, and another zero could have counted. Its energy hasn't been tested against measurement.", "The remaining notes are on the crystal's structure and ground state.", "A partly filled 5f shell has several states in r²SCAN, and a calculation can end in one that is up to 0.1 eV per atom above the lowest, with another gap and another ranking of the magnetic orders. In our tests, r²SCAN's volumes for metals with moments on uranium ran from 4% too small to 7% too large. An order of the 5f electrons can distort a crystal far more here than it really does: in our tests it strained a cubic one by 3.5%.", "DFT can miss strong correlation in the 5f bands of uranium, so the real states at the Fermi level may be quite different.", "r²SCAN can give a metal moments that are too large, or that the real one lacks, and can choose the wrong order."], "caution": "The crystal's structure or ground state is in some doubt; see the notes after the results.", "structure": {"cell": {"a": 4.896, "c": 7.413}, "sites": [["U", "2a", 0, 0, 0], ["Au", "4d", 0, 0.5, 0.25], ["Sn", "2b", 0, 0, 0.5]], "relaxed_in": "r²SCAN", "starting_structure": "a measured one from the Crystallography Open Database"}, "values": {"unscreened_plasma_energy_of_free_electrons_eV": 3.83, "least_unscreened_plasma_energy_over_polarisations_eV": 3.42, "polarisation_of_plasmon_and_onset": "across c", "lowest_plasmon_eV": 13.34, "interband_onset_eV": null, "reflectance_percent": {"450 nm": 49, "550 nm": 64, "633 nm": 69, "650 nm": 69}, "permittivity_at_633_nm": {"ε1": -13, "ε2": 22}, "interband_ε2": {"0.5 eV": 65, "0.75 eV": 52, "1 eV": 48, "1.25 eV": 45, "1.5 eV": 42, "2 eV": 20, "3 eV": 11, "5 eV": 7.1}, "plasmonic_quality_−ε1/ε2_at_633_nm": 0.61, "colour_CIELAB": {"L*": 84, "a*": 0, "b*": 13, "C*": 13}, "sunlight_absorbed_by_an_opaque_piece_percent": 36, "daylight_through_a_10_nm_film_percent": 26, "width_of_hyperbolic_range_eV": 0.0, "absorption_of_a_small_sphere_in_water_um2_per_um3": {"400 to 700 nm": 19, "700 to 1350 nm": 3.3}, "mean_interband_ε2_from_800_to_2500_nm": 48}, "ground_state": {"method": "r²SCAN", "program": "dft", "energy_above_hull_meV_per_atom": 0, "magnetic_order": "antiferromagnetic"}, "notes_on_the_results": {"notes": ["The free electrons' plasma energy is 3.83 eV (4.0 across c and 3.4 along c). The plasmon is given for light polarised across c, where the crystal conducts best. That polarisation's ε₁ first rises through zero at 0.82 eV, but with an ε₂ of 47 that is too damped to count as a plasmon. The lowest zero that is sharp, or has little loss, is the plasmon at 13.34 eV.", "For light polarised across c, the ε₂ of the transitions between bands is already over 1 at 0.3 eV, the lowest energy that is looked at, so no onset is given. A clear window, in which it stays under 1 just above the plasmon, is looked for only where the plasmon lies under 5 eV.", "At 633 nm, depending on the polarisation, it reflects 69% across c and 67% along c, a contrast of 2 points.", "The absorption of a small sphere of it in water has no strong, clear peak between 0.5 and 5 eV, but rises to 71 μm² per μm³ by 5 eV. The sphere's plasmon needs ε₁ near −3.5 and a small ε₂.", "From 3.04 eV to 3.89 eV, ε₁ is negative for one polarisation and positive for another, and that is the widest of several such stretches. But to count as hyperbolic it has to be larger in size than ε₂ in both, and no such range is 0.05 eV wide. Within that stretch it comes nearest at 3.60 eV, where ε is 2.3 + 12i across c and −3.2 + 9.5i along c.", "r²SCAN puts the filled d bands of Au too high, so any transitions from them begin too low, in a true metal by some tenths of an eV. These are the figures of the magnetic order that is given, and can change much with that order. The plasma energy and colour can be far off if the moments are false. Correlation, which makes the electrons of a narrow f band heavier, is left out, so the real plasma energies are probably lower. r²SCAN misplaces the f levels of uranium, so the transitions from or to them are unreliable.", "The remaining notes are on the crystal's structure and ground state.", "Its volume ends 5% larger than in the measured structure from which it began, which is beyond the usual error.", "The crystal's relaxation began in space group Fm-3m with 4 atoms in the primitive cell, and didn't keep that symmetry.", "The ground state's moments on uranium are the spins alone, without the orbital moments that spin–orbit coupling brings. The real moments on uranium, and their order, may be quite different, and in many such metals they vanish."]}, "run_times": {"this_property": ["r²SCAN single point with independent-particle optics (16 atoms, 864 k-points, 148 empty bands, spin-polarised): 2.6 h on 16 vCPUs (AMD EPYC)."]}}